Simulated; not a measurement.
{"formula": "Gd2CoZnAs2O2", "space_group": "P-4m2", "property": "band gap", "method": {"name": "HSE06, without phonons or spin–orbit coupling", "program": "dft", "known_error": "In our tests on 44 magnetic insulators of 3d metals, HSE06 missed the measured gap, mostly an edge of absorption, by 0.7 eV on average, and was usually too wide."}, "notes": ["Whether the gap is direct is judged in the zone of the magnetic cell, which is twice as large as the crystal's primitive cell and folds its bands.", "HSE06 can hold up moments and open a false gap in a compound that is really a metal, as many with one d electron or a mixed valence are.", "HSE06 with spin–orbit coupling isn't set up here for magnets.", "The remaining notes are on the crystal's structure and ground state.", "r²SCAN can choose the wrong magnetic order, or give one to a crystal that really has none."], "values": {"band_gap_eV": 1.1, "gap_type": "indirect", "least_direct_gap_eV": 1.8, "band_gap_with_spin_orbit_eV": null}, "structure": {"cell": {"a": 3.937, "c": 8.828}, "sites": [["Gd", "2g", 0, 0.5, 0.3712], ["Co", "1a", 0, 0, 0], ["Zn", "1b", 0.5, 0.5, 0], ["As", "2g", 0, 0.5, 0.828], ["O", "1c", 0.5, 0.5, 0.5], ["O", "1d", 0, 0, 0.5]], "relaxed_in": "r²SCAN", "starting_structure": "a calculated one from the Open Quantum Materials Database"}, "ground_state": {"method": "r²SCAN", "program": "dft", "energy_above_hull_meV_per_atom": 51, "band_gap_eV": 0.19, "magnetic_order": "antiferromagnetic"}, "run_times": {"this_property": ["HSE06 single point with band energies (16 atoms, 24 k-points, bands at 5 k-points, spin-polarised): 81 s on 16 vCPUs (Intel Xeon)."]}}